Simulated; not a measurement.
{"formula": "NdFe4Al8", "space_group": "I4/mmm", "property": "magnetic moments under pressure", "method": {"name": "r²SCAN, from cells of slightly less and more volume with the shape and atoms relaxed, at 0 K", "program": "our DFT code", "known_error": "In our tests of r²SCAN on three strongly magnetic metals, the net moment's fall with pressure was within 12% of the measured one in two of them, but three times too small in YFe₂, and in 29 crystals whose d ln m/d ln V was 1 or more, another meta-GGA found no magnetic order in half, and typically differed by a factor of two in the rest; none of those tests used our PAW files with 4f in the core."}, "notes": ["The remaining notes are on the crystal's structure and ground state.", "Nd is calculated as trivalent, with its 4f electrons held in the core, so their moment and levels are left out. Its PAW file is pslibrary's, regenerated with an added f projector that was set by agreement with VASP.", "r²SCAN can give a metal moments that are too large, or that the real one lacks, and can choose the wrong order."], "caution": "The crystal's structure or ground state is in some doubt; see the notes after the results.", "structure": {"cell": {"a": 8.807, "c": 5.01}, "sites": [["Nd", "2a", 0, 0, 0], ["Fe", "8f", 0.25, 0.25, 0.25], ["Al", "8i", 0.3437, 0, 0], ["Al", "8j", 0.2745, 0.5, 0]], "relaxed_in": "r²SCAN", "starting_structure": "a calculated one from the Materials Project"}, "values": {"log_moment_slope_with_log_volume": 1.71, "hydrostatic_bulk_modulus_GPa": 111}, "ground_state": {"method": "r²SCAN", "program": "our DFT code", "energy_above_hull_meV_per_atom": 0, "magnetic_order_without_4f_moments": "ferromagnetic", "kind_of_order_is_decided_in_this_method": false}, "notes_on_the_results": {"notes": ["With 2% less and more volume (steps of 0.02 in ln V), and the shape and atoms relaxed, in the same magnetic order, the pressure changes by +2.37 and −2.06 GPa, which is a bulk modulus of 111 GPa. Each 1% of volume changes a by 0.33% and c by 0.34%.", "The integral of the spin density's size, which is 0.77 μB per atom, changes by −3.15% when squeezed and by +3.69% when stretched, so d ln m/d ln V is 1.71. The net moment changes by −0.211 and +0.274 μB per formula unit.", "The remaining notes are on the crystal's structure and ground state.", "The magnetic order is undecided, since the lowest states are too close to rank with confidence."]}, "run_times": {"this_property": ["Our DFT code, r²SCAN relaxation in a fixed cell, 5 runs (13 atoms, 500 k-points, spin-polarised): from 14 s (1 step) to 32 s (3 steps) on 16 vCPUs (AMD EPYC), summing to 2.1 min."]}}